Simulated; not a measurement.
{"film": "PtSi", "face": "PtSi(011)", "precursor": "Pt(CH3)2(cod)", "co_reactants": ["SiH2I2"], "abbreviations": {"cod": "1,5-cyclooctadiene, C8H12"}, "about": "A calculated cycle of thermal atomic layer deposition (ALD), in growth on one face of the film itself, so it says nothing of nucleation on another material. Its values are calculated, and use a measurement only where they say so. The precursor and the process may never have been tried, and volatility wasn't calculated. * marks an adsorbed species, (g) a gas and (s) a solid. Formulas show which atoms are joined, and no multiple bonds.", "caveat": "In rev-vdW-DF2's tests of this slab with Cl, CO and an adatom, a finer k-mesh than the energies' moved an energy of adsorption by up to 0.02 eV (1.4%), and more held layers by 0.11 eV (9.7%), where the percentages are of those energies' mean size.", "series": ["Thermal ALD on PtSi(011) with SiH2I2, in which the metal's precursor changes", "Thermal ALD on PtSi(011) from Pt(CH3)2(cod), in which the co-reactant changes", "Thermal ALD from Pt(CH3)2(cod) and SiH2I2, in which the film or its face changes"], "conditions": "Pt(CH3)2(cod) at 10 Pa for 2 s, then SiH2I2 at 100 Pa for 10 s, each followed by 5 s in vacuum.", "method": {"slab": "The slab was cut from the crystal at rev-vdW-DF2's lattice (a = 5.657, b = 3.626, c = 5.967 Å), and is 8.2 Å thick, with its lowest 50% of atoms held and Si outermost. In rev-vdW-DF2 it had the lowest surface energy of 37 endings of 9 low-index faces that aren't polar, each in its smallest cell, at chemical potentials midway between those of the film's equilibria with its two neighbouring solids.", "dft": "Plane-wave PAW DFT in our DFT code. Each adsorbed fragment and each step was calculated alone on a slab about 11 to 14 Å wide. Learned potentials proposed poses and paths, and rev-vdW-DF2 gave the structures and the adsorbates' harmonic vibrations. r²SCAN+rVV10, optB88-vdW and RPBE are single points on those. optB88-vdW is close kin to rev-vdW-DF2, so their agreement shows little. RPBE has no dispersion, and can leave a molecule unbound on those structures, which acts as a false barrier to its landing, so its kinetics means little for bulky precursors.", "network": "The steps were listed by rule: the loss of each ligand, the scissions of small fragments, chosen transfers of H and of ligands, and the ways to volatile products. A step outside that list may be faster. A metal complex or silane that any of our cycles doses is taken only in the pose in which it lands, even where a step makes it on the face. Some have a form that is lower by 0.2 to about 2 eV, so such a step can be far too slow. A larger ligand breaks down only by the one or two routes that a rough search with the learned potential PET-MAD found easiest, and takes H in one order. That choice matters: for one Ru precursor, adding other cycles' carbon fragments cut the growth 7 to 600 times, and the precursor's own deposition thousands of times.", "rates": "Harmonic transition-state theory, on the adsorbates' own modes less a saddle's lowest, with those under 50 cm⁻¹ raised to that, and ideal gases with their full entropy. There's no tunnelling, and equivalent paths count once. Diffusion and a molecule's landing in its adsorbed state are assumed to have no barrier. An atom joins or leaves a solid, with no barrier, as a bare adatom. On a flat face a lone one usually lies well above the solid, so the last ligand may leave more easily at a real step or island. A metal atom can also do so with one of the face's O, as at a kink, and in a further run with one halogen. Either can give etching, which may or may not be real. Where DFT's layers of a compound film's own elements, or of Al or Zn, gather into islands, atoms also pass straight between those and the solids, which can speed etching as well as growth, though a step's values are a lone adatom's. Other atoms first have to leave theirs.", "simulation": "Our own mean-field rate equations, with 15 sites a nm² and nothing fitted to measurements, ran from the clean face for up to 100 cycles. Residues can go on building up for thousands, so even a growth that isn't marked as still changing may later fall, or stop. By-products never return, one with a metal, Si or B but no C or H leaves no faster than its vapour pressure in that functional allows (where it isn't also a reactant, and the calculated solids and 100 Pa of O2 can make it up; RPBE's is often many powers of ten above the others', and can give false etching), and the face keeps its structure. In a cycle, residues stay on top and block the face, and a solid that their chemical potentials favour is only noted. The precursor was also run by itself, on the steps that all its cycles on this face share, and once more with its metal's carbides, nitrides, oxides and phosphides free to grow and one atomic layer of the film within reach. Any carbon of its own can also become graphite, with no barrier, in a third such run, and in no other. In those three its own O, and its N except on a nitride, are crowded as its other fragments are. No other solid has a surface of its own, so the model can miss the growth of an oxide that ends a real window. The cycles ended sooner only where they repeated exactly, or were very slow to integrate. Any others are marked as still changing if their deposit varied by over 5% plus 0.005 atoms a nm² in the last 30, unless they swing. A swing's mean can depend on the time steps. The metal and each calculated compound of the film's two elements can grow, with no barrier to nucleation or to mixing, though a bare metal atom reaches a compound only through its pure solid, and one atomic layer of the earlier film can react in each cycle, or in the whole of a reactant's run by itself. Many windows rest on that depth. Pt2Si3 is left out, as it's unstable to PtSi and Si at 300 °C in all four functionals. Si or B that nothing takes up stays adsorbed, so its dose limits itself by assumption. Bare foreign adatoms that are under 1e-20 a site name no solid, unless the face also holds islands of them, or bare carbon chains.", "crowding": "A fragment's binding weakens as in DFT's layers of it, or of one with the same two or more atoms other than H, and steeply beyond the densest, which a small cell can make too sharp for a large ligand. Any other, and NH3, is raised by the layer's spreading pressure times its van der Waals footprint, and if it's volatile by at most its binding. Any attraction in DFT's layers is left out, unless single atoms gather into islands. A gas with a calculated vapour pressure counts as volatile above 1e-4 Pa, a sharp switch that can itself start or stop the growth. Only this cycle's own layers lend their curves, so another cycle on this face may crowd the same fragment differently. A molecule that may lie on top of the layer takes almost no room, so one that evaporates slowly can pile up past a layer. A metal complex's saddle is raised as its reactants are, and any other by the mean of its two sides. There are no hydrogen bonds between unlike species, so NH3 and H2O are hindered too much. In 5678 of our rev-vdW-DF2 calculations of a fragment or a saddle in a layer of another, made after this rule was chosen, the mean rise was 0.52 eV, and 0.80 eV by this rule, whose mean error was 0.50 eV (77% of the rises' mean size). 40% of those layers were of O, CO, Cl or F, and 75% on pure metals. A full layer can jam, since a step's products need their whole size in it, which can give a false lack of growth. Growth can be very sensitive to those sizes: making one residue 7% smaller cut one cycle's a hundredfold, and giving fragments that differ only in H their own sizes, in place of one, moved some onsets by over 200 K, in several functionals alike. The model also assumes that H crowds only H, that bare metal atoms crowd only each other, that a co-reactant's own O, N, halogen, Si, B, Al or Zn species crowd only each other (but for O beside a halide or oxide precursor), and that all the rest crowd each other. In DFT's layers those groups do crowd each other. The assumption stands in for a real layer's defects and for reactions on top of it, so the groups' amounts can add up to more than a real face holds. One further run has a single group. Where a layer was calculated in two cells, and its lone fragment binds more strongly in the wider one than in the narrower, that gain is left out, as is any smaller repulsion."}, "checks_against_measurements": ["This model missed our pass mark against published processes (70% of each outcome right, and temperatures within 50 K, better than guessing their median and 75% in order). So did an earlier version, whose cases guided its changes. It ran at its own doses, on flat faces, and is fitted to no case, but wasn't built blind to any. Growth counted, self-limited or not, at any temperature that the paper tried, unless one foreign solid stayed favoured. The figures are rev-vdW-DF2's. Its new cases are too few for a pass. Of 6 processes that grew the metal, it grew it in 3, but all of those are just old cases with one more dose. In 6 that grew an oxide or a nitride, it grew no metal, but nothing else either. For 7 precursors, its temperatures of decomposition were a mean 219 K from the published ones (42% of the absolute temperature; +162 K with its sign), or 120 K (23%; +40 K) if their carbon can become graphite, against 85 K for guessing their median. Many of the published ones are only upper bounds, and one is disputed. On the old cases, which are no test of the changes, it grew the metal in 19 of the 24 that did (RPBE in 4, and rev-vdW-DF2 in 2 if every adsorbate crowds every other), and wrongly in 3 of the 11 that didn't. It was off by 78 K (16%; +58 K) in 18 lowest reported temperatures of growth, against 47 K for guessing, and by 267 K (50%; +255 K) in 8 of decomposition, or 126 K (24%; +37 K) with graphite, against 86 K. Temperatures outside 50 to 650 °C count as those ends, and without graphite 9 of the 15 precursors didn't decompose below 650 °C. Most of the processes that grew the metal burn the ligands of Ru, Rh or Ir, and none confirms the model's growth from a chloride, or of a silicide or an aluminide.", "Against the tabulated enthalpies of 26 whole reactions of 12 precursors (halides, carbonyls and RuO₄), for each molecule of precursor, the mean absolute error was 1.57 eV (47% of the mean size) in rev-vdW-DF2, 1.59 (47%) in r²SCAN+rVV10, 1.94 (57%) in optB88-vdW and 1.76 (52%) in RPBE. Every one was too far uphill in every method, so the methods' spread doesn't show this error. VASP repeated three of them in all but RPBE, and was a further 0.05 to 0.36 eV uphill (2% to 13% of the error). In rev-vdW-DF2, 93 differences between them of over 0.3 eV (5.1 on average) were 15% off, and 95% had the right sign. So rev-vdW-DF2 missed our pass mark (0.5 eV and 15%). For 3 that burn two precursors' ligands, the mean absolute error was 5.53 eV (8.9% of the mean size) in rev-vdW-DF2, 4.46 (7.1%) in r²SCAN+rVV10, 5.67 (9.1%) in optB88-vdW and 4.88 (7.8%) in RPBE. So rev-vdW-DF2 missed our pass mark (the same).", "Against 15 barriers of small molecules on Ru, Rh, Ir and NiAl, derived from measurements (three are those of functionals that match molecular beams, one of them RPBE), the mean absolute error was 0.41 eV (46% of the mean size) in rev-vdW-DF2, 0.50 (55%) in r²SCAN+rVV10, 0.35 (39%) in optB88-vdW and 0.16 (18%) in RPBE. On average rev-vdW-DF2 put the 7 from the gas 0.56 eV (77%) too low, the 5 splittings on the surface 0.29 eV (31%) too low and the 3 recombinations 0.28 eV (22%) too high. In rev-vdW-DF2, 29 differences between them of over 0.2 eV (0.87 on average) were 58% off, and 86% had the right sign. So rev-vdW-DF2 missed our pass mark (0.2 eV and 25%, with differences under 50% off and 85% right in sign). RPBE met it. Trends between faces are barely tested. No measured case had a halogen, a precursor or a large ligand, or was on Mo or a silicide.", "Against 9 binding energies of H, O and small molecules on Ru, Rh and Ir, derived from measurements, the mean absolute error was 0.33 eV (29% of the mean size) in rev-vdW-DF2, 0.49 (43%) in r²SCAN+rVV10, 0.33 (29%) in optB88-vdW and 0.29 (25%) in RPBE. In rev-vdW-DF2, all of them were too strong. RPBE's error is mostly that of NH₃ and two alkanes, which it binds too weakly or not at all. In rev-vdW-DF2, 7 differences between them of over 0.2 eV (0.61 on average) were 25% off, and 100% had the right sign. So rev-vdW-DF2 missed our pass mark (0.2 eV and 25%, with differences under 50% off and 85% right in sign). Trends between faces are barely tested. No measured case had a halogen, a precursor or a large ligand, or was on Mo or a compound."], "this_network": {"fragments": 78, "steps": {"with a saddle": 101, "with no saddle on their lowest proposed path": 2, "with an estimated top": 3, "dropped, since a fragment of theirs falls apart by itself": 1, "left out for want of a value": 1}, "layers": 12, "left_out": ["SiI* + H* → HI* + Si*"]}, "how_steps_are_given": "Each functional's list is the reaction energy and the barrier (electronic, in eV), and log10 of the rate constant per second at 200, 300 and 400 °C. All are for the bare face, and count from reactants that lie apart, so crowding changes them. A rate is the constant times each reactant's coverage, and a landing's is for one site at its dose's pressure. The bonds and the prefactor are rev-vdW-DF2's, and the prefactor goes with the electronic barrier at 300 °C. The lists of fastest steps rank only scissions, chosen transfers and desorption, and not additions or most other reverse steps, which may be faster.", "cycle": {"simulation": "rev-vdW-DF2's at 575 °C", "outcome": "self-limited growth, with solid C favoured", "its mean cycle's balance for each Pt atom, to two figures, without traces but with side reactions, which an endless supply of gas can make huge": "Pt(CH3)2(cod)(g) + 17 SiH2I2(g) → 0.99 PtSi(s) + 0.093 CH2CHCCH(g) + 0.36 C2H4(g) + 16 SiI2(g) + 3.8 C2H2(g) + 19 H2(g) + 0.066 I2(g) + 1.3 CH3(g) + 0.32 HI(g) + 1.6 I(g)", "route": "One closed route along that cycle's net flows, for one unit of PtSi. Others run beside it, so its net reaction needn't be the balance.", "net": {"reaction": "Pt(CH3)2(cod)(g) + SiH2I2(g) → PtSi(s) + 4 C2H2(g) + 3 H2(g) + 2 CH3(g) + 2 I(g)", "electronic energy, and free energy at 200, 300 and 400 °C with each gas at 1 bar, in eV": {"rev-vdW-DF2": [15.1, 7.78, 6.47, 5.16], "r²SCAN+rVV10": [15.34, 8.01, 6.71, 5.4], "optB88-vdW": [14.84, 7.52, 6.21, 4.9], "RPBE": [13.64, 6.32, 5.02, 3.7]}, "agreement": "The functionals agree on the sign at 300 °C, where they differ by up to 1.69 eV, or 28% of its mean size.", "by_other_methods": {"about": "Enthalpy at 298 K, partly from measurement. The gases and the solid's free atoms are in each method, in Gaussians, with rev-vdW-DF2's vibrations. The atoms condense by their elements' measured enthalpies of sublimation (CRC Handbook, 2000), and a compound forms from its elements in rev-vdW-DF2. It has no spin–orbit coupling, whose lowering of a heavy atom would put deposition further downhill. No rate or simulation uses it. Against the tabulated enthalpies of 12 reductions of gaseous halides and oxides by H₂, the mean absolute error was 0.46 eV (20% of the mean size) in ωB97M-V, 0.55 (23%) in ωB97M(2) and 0.35 (15%) in CCSD(T). So ωB97M-V missed our pass mark (0.5 eV and 15%). On the 26 reactions by which the slabs' methods were checked, the mean absolute error was 0.72 eV (21% of the mean size) in ωB97M-V, 0.85 (25%) in ωB97M(2) and 0.32 (9.4%) in CCSD(T). On the 3 that burn ligands, the mean absolute error was 1.68 eV (2.7% of the mean size) in ωB97M-V, 1.68 (2.7%) in ωB97M(2) and 0.32 (2.1%) in CCSD(T) (on the 1 that gave a value). No scored case had Rh or Ir.", "enthalpy_at_25_°C_eV": {"CCSD(T)": 13.1, "ωB97M-V": 13.11, "ωB97M(2)": 13.7}}}, "doses": [{"dose": "Pt(CH3)2(cod)", "sum": "Pt(CH3)2(cod)(g) + Si* → PtSi(s) + CH2CCHCHCHCHCC* + 3 H2(g) + 2 CH3(g)", "steps": [{"step": "Pt(CH3)2(cod)(g) → Pt(CH3)2(cod)*", "rev-vdW-DF2": [-2.03, 0.0, 3.6, 3.6, 3.6], "r²SCAN+rVV10": [-2.5, 0.0, 3.6, 3.6, 3.6], "optB88-vdW": [-2.13, 0.0, 3.6, 3.6, 3.6], "RPBE": [-0.22, 0.0, -0.1, -0.3, -0.5]}, {"step": "Pt(CH3)2(cod)* → Pt(CH3)(cod)* + CH3*, with no saddle by assumption", "note": "Many starts of Pt(CH3)2(cod)* fell apart as they relaxed on the learned potential PET-MAD, so the simulation lets it split and rejoin with no saddle, beside any path that has one. DFT didn't test that.", "reaction_energy_eV": {"rev-vdW-DF2": -1.43, "r²SCAN+rVV10": -1.63, "optB88-vdW": -1.37, "RPBE": -1.61}}, {"step": "Pt(CH3)(cod)* → Pt(cod)* + CH3*", "rev-vdW-DF2": [-1.39, 0.36, 8.8, 9.4, 9.8], "r²SCAN+rVV10": [-1.54, 0.34, 8.9, 9.5, 9.9], "optB88-vdW": [-1.31, 0.41, 8.2, 9.0, 9.5], "RPBE": [-1.76, 0.41, 8.2, 8.9, 9.4], "bonds_at_the_saddle": "Pt–C 2.40 Å", "log10_prefactor": 12.5}, {"step": "Pt(cod)* → Pt(cyclo[CH2CH2CHCHCH2CHCHCH])* + H*", "rev-vdW-DF2": [-0.63, 1.13, 2.1, 3.9, 5.1], "r²SCAN+rVV10": [-0.8, 1.22, 1.1, 3.0, 4.4], "optB88-vdW": [-0.61, 1.12, 2.2, 3.9, 5.2], "RPBE": [-0.06, 1.61, -3.0, -0.3, 1.6], "bonds_at_the_saddle": "C–H 1.59 Å", "log10_prefactor": 13.8}, {"step": "Pt(cyclo[CH2CH2CHCHCH2CHCHCH])* → Pt* + cyclo[CH2CH2CHCHCH2CHCHCH]*", "note": "Its lowest proposed path only rose, with no saddle, so the barrier is a lower bound for that path.", "rev-vdW-DF2": [0.73, 1.35, 0.6, 2.9, 4.6], "r²SCAN+rVV10": [0.76, 1.38, 0.2, 2.6, 4.3], "optB88-vdW": [0.65, 1.27, 1.4, 3.6, 5.1], "RPBE": [0.81, 1.11, 3.1, 5.0, 6.3], "log10_prefactor": 14.7}, {"step": "cyclo[CH2CH2CHCHCH2CHCHCH]* → cyclo[CH2CHCHCHCH2CHCHCH]* + H*", "rev-vdW-DF2": [-0.27, 0.88, 6.3, 7.7, 8.7], "r²SCAN+rVV10": [-0.4, 0.92, 5.9, 7.4, 8.4], "optB88-vdW": [-0.31, 0.89, 6.2, 7.6, 8.6], "RPBE": [-0.41, 0.8, 7.2, 8.5, 9.4], "bonds_at_the_saddle": "C–H 1.44 Å", "log10_prefactor": 15.5}, {"step": "cyclo[CH2CHCHCHCH2CHCHCH]* → cyclo[CH2CHCHCHCHCHCHCH]* + H*", "rev-vdW-DF2": [0.1, 0.84, 5.3, 6.6, 7.5], "r²SCAN+rVV10": [0.05, 0.85, 5.2, 6.5, 7.4], "optB88-vdW": [0.13, 0.85, 5.2, 6.5, 7.4], "RPBE": [0.16, 0.74, 6.3, 7.4, 8.2], "bonds_at_the_saddle": "C–H 1.49 Å", "log10_prefactor": 14.0}, {"step": "cyclo[CH2CHCHCHCHCHCHCH]* → cyclo[CCH2CHCHCHCHCHCH]* + H*", "rev-vdW-DF2": [-0.25, 1.1, 3.6, 5.4, 6.7], "r²SCAN+rVV10": [-0.38, 1.17, 2.9, 4.8, 6.2], "optB88-vdW": [-0.32, 1.11, 3.5, 5.3, 6.6], "RPBE": [-0.68, 0.7, 7.9, 8.9, 9.7], "bonds_at_the_saddle": "C–H 1.50 Å", "log10_prefactor": 15.1}, {"step": "cyclo[CCH2CHCHCHCHCHCH]* → cyclo[CCH2CCHCHCHCHCH]* + H*", "rev-vdW-DF2": [0.36, 1.55, -1.9, 0.7, 2.6], "r²SCAN+rVV10": [0.29, 1.66, -3.1, -0.3, 1.7], "optB88-vdW": [0.35, 1.61, -2.6, 0.2, 2.1], "RPBE": [0.27, 1.51, -1.5, 1.0, 2.8], "bonds_at_the_saddle": "C–H 1.76 Å", "log10_prefactor": 14.3}, {"step": "cyclo[CCH2CCHCHCHCHCH]* → cyclo[CCCH2CCHCHCHCH]* + H*", "rev-vdW-DF2": [0.42, 1.26, 1.2, 3.3, 4.7], "r²SCAN+rVV10": [0.32, 1.27, 1.0, 3.1, 4.6], "optB88-vdW": [0.46, 1.28, 1.0, 3.1, 4.6], "RPBE": [0.84, 1.5, -1.4, 1.1, 2.9], "bonds_at_the_saddle": "C–H 1.70 Å", "log10_prefactor": 14.3}, {"step": "cyclo[CCCH2CCHCHCHCH]* → CH2CCHCHCHCHCC*", "rev-vdW-DF2": [-0.33, 0.55, 8.6, 9.6, 10.3], "r²SCAN+rVV10": [-0.47, 0.56, 8.5, 9.5, 10.3], "optB88-vdW": [-0.41, 0.45, 9.6, 10.5, 11.1], "RPBE": [-0.84, 0.04, 13.0, 13.1, 13.1], "bonds_at_the_saddle": "C–C 2.19 Å", "log10_prefactor": 14.4}, {"step": "CH3* → CH3(g)", "times": "2", "rev-vdW-DF2": [3.03, 3.03, -14.7, -9.3, -5.6], "r²SCAN+rVV10": [3.08, 3.08, -15.2, -9.8, -6.0], "optB88-vdW": [2.99, 2.99, -14.3, -9.0, -5.3], "RPBE": [2.65, 2.65, -10.7, -6.0, -2.8], "log10_prefactor": 17.3}, {"step": "2 H* → H2*", "times": "3", "rev-vdW-DF2": [1.23, 1.66, -3.5, -0.6, 1.4], "r²SCAN+rVV10": [1.59, 1.9, -6.1, -2.7, -0.3], "optB88-vdW": [1.2, 1.7, -4.0, -1.0, 1.1], "RPBE": [1.2, 1.7, -3.9, -0.9, 1.2], "bonds_at_the_saddle": "H–H 0.98 Å", "log10_prefactor": 14.0}, {"step": "H2* → H2(g)", "times": "3", "rev-vdW-DF2": [0.05, 0.05, 11.8, 11.7, 11.6], "r²SCAN+rVV10": [0.05, 0.05, 11.8, 11.8, 11.7], "optB88-vdW": [0.07, 0.07, 11.6, 11.5, 11.5], "RPBE": [-0.01, 0.0, 12.4, 12.3, 12.1], "log10_prefactor": 12.2}, {"step": "Pt* → Pt(s)", "reaction_energy_eV": {"rev-vdW-DF2": -0.51, "r²SCAN+rVV10": -0.51, "optB88-vdW": -0.49, "RPBE": -0.42}}, {"step": "Pt(s) + Si* → PtSi(s)", "reaction_energy_eV": {"rev-vdW-DF2": -1.54, "r²SCAN+rVV10": -1.6, "optB88-vdW": -1.52, "RPBE": -1.53}}]}, {"dose": "SiH2I2", "sum": "CH2CCHCHCHCHCC* + SiH2I2(g) → 4 C2H2(g) + 2 I(g) + Si*", "steps": [{"step": "CH2CCHCHCHCHCC* → CH2CCHCH* + CHCHCC*", "rev-vdW-DF2": [-0.12, 2.01, -8.5, -4.9, -2.4], "r²SCAN+rVV10": [-0.32, 2.06, -9.0, -5.3, -2.7], "optB88-vdW": [-0.15, 2.09, -9.4, -5.6, -2.9], "RPBE": [-0.18, 2.44, -13.1, -8.7, -5.6], "bonds_at_the_saddle": "C–C 2.08 Å", "log10_prefactor": 12.8}, {"step": "CH2CCHCH* → CH2CCHC* + H*", "rev-vdW-DF2": [1.14, 2.3, -10.0, -5.9, -3.1], "r²SCAN+rVV10": [1.11, 2.42, -11.3, -7.0, -4.0], "optB88-vdW": [1.2, 2.39, -11.0, -6.8, -3.8], "RPBE": [1.23, 2.48, -11.9, -7.5, -4.4], "bonds_at_the_saddle": "C–H 1.74 Å", "log10_prefactor": 14.3}, {"step": "CH2CCHC* → CH2C* + CHC*", "rev-vdW-DF2": [0.94, 1.81, -3.8, -0.5, 1.8], "r²SCAN+rVV10": [0.91, 1.85, -4.3, -0.9, 1.4], "optB88-vdW": [0.8, 1.68, -2.4, 0.6, 2.7], "RPBE": [0.66, 1.68, -2.4, 0.6, 2.7], "bonds_at_the_saddle": "C–C 2.40 Å", "log10_prefactor": 15.3}, {"step": "SiH2I2(g) → SiH2I2*", "rev-vdW-DF2": [-0.58, 0.0, 4.7, 4.6, 4.6], "r²SCAN+rVV10": [-0.65, 0.0, 4.7, 4.6, 4.6], "optB88-vdW": [0.0, 4.7, 4.6, 4.6], "RPBE": [0.29, 0.29, -2.8, -2.0, -1.4]}, {"step": "CHCHCC* → CCHCC* + H*", "rev-vdW-DF2": [0.73, 1.8, -4.8, -1.7, 0.5], "r²SCAN+rVV10": [0.71, 1.91, -5.8, -2.6, -0.3], "optB88-vdW": [0.75, 1.89, -5.7, -2.5, -0.2], "RPBE": [0.99, 2.1, -7.9, -4.3, -1.7], "bonds_at_the_saddle": "C–H 1.48 Å", "log10_prefactor": 14.2}, {"step": "CCHCC* → CHC* + C2*", "rev-vdW-DF2": [1.48, 2.1, -8.1, -4.3, -1.6], "r²SCAN+rVV10": [1.42, 2.14, -8.6, -4.7, -2.0], "optB88-vdW": [1.41, 2.08, -7.9, -4.2, -1.5], "RPBE": [1.15, 2.03, -7.3, -3.7, -1.1], "bonds_at_the_saddle": "C–C 2.15 Å", "log10_prefactor": 14.2}, {"step": "SiH2I2* → SiH2I* + I*", "rev-vdW-DF2": [-1.48, 0.1, 11.9, 12.0, 12.1], "r²SCAN+rVV10": [-1.73, 0.08, 12.0, 12.1, 12.2], "optB88-vdW": [-1.43, 0.15, 11.3, 11.5, 11.7], "RPBE": [-1.57, 0.14, 11.4, 11.6, 11.8], "bonds_at_the_saddle": "Si–I 2.72 Å", "log10_prefactor": 12.8}, {"step": "SiH2I* → SiH2* + I*", "rev-vdW-DF2": [-0.34, 0.21, 10.4, 10.7, 11.0], "r²SCAN+rVV10": [-0.45, 0.31, 9.3, 9.9, 10.3], "optB88-vdW": [-0.3, 0.27, 9.8, 10.2, 10.6], "RPBE": [-0.16, 0.5, 7.3, 8.2, 8.9], "bonds_at_the_saddle": "Si–I 2.94 Å", "log10_prefactor": 12.6}, {"step": "CH2C* → CHC* + H*", "rev-vdW-DF2": [-0.18, 0.81, 6.2, 7.4, 8.3], "r²SCAN+rVV10": [-0.32, 0.79, 6.5, 7.7, 8.5], "optB88-vdW": [-0.2, 0.86, 5.7, 7.1, 8.0], "RPBE": [-0.2, 0.88, 5.5, 6.9, 7.8], "bonds_at_the_saddle": "C–H 1.35 Å", "log10_prefactor": 14.6}, {"step": "SiH2* → SiH* + H*", "rev-vdW-DF2": [-0.39, 0.61, 7.3, 8.3, 9.0], "r²SCAN+rVV10": [-0.42, 0.65, 6.9, 8.0, 8.7], "optB88-vdW": [-0.35, 0.68, 6.6, 7.7, 8.5], "RPBE": [-0.4, 0.62, 7.3, 8.3, 9.0], "bonds_at_the_saddle": "Si–H 1.89 Å", "log10_prefactor": 13.7}, {"step": "SiH* → Si* + H*", "rev-vdW-DF2": [-0.32, 0.44, 9.1, 9.8, 10.3], "r²SCAN+rVV10": [-0.53, 0.49, 8.6, 9.4, 9.9], "optB88-vdW": [-0.29, 0.46, 8.8, 9.6, 10.1], "RPBE": [-0.44, 0.46, 8.8, 9.6, 10.1], "bonds_at_the_saddle": "Si–H 1.93 Å", "log10_prefactor": 13.6}, {"step": "C2* + H* → CHC*", "rev-vdW-DF2": [-0.89, 1.09, 1.9, 3.9, 5.2], "r²SCAN+rVV10": [-0.77, 1.2, 0.7, 2.9, 4.4], "optB88-vdW": [-0.93, 1.13, 1.5, 3.5, 5.0], "RPBE": [-1.04, 1.15, 1.3, 3.3, 4.8], "bonds_at_the_saddle": "C–H 1.63 Å", "log10_prefactor": 13.4}, {"step": "CHC* + H* → C2H2*", "times": "4", "rev-vdW-DF2": [-0.66, 1.56, -2.9, -0.1, 1.8], "r²SCAN+rVV10": [-0.61, 1.77, -5.2, -2.0, 0.2], "optB88-vdW": [-0.59, 1.62, -3.5, -0.7, 1.3], "RPBE": [-0.55, 1.6, -3.3, -0.5, 1.5], "bonds_at_the_saddle": "C–H 1.37 Å", "log10_prefactor": 13.5}, {"step": "C2H2* → C2H2(g)", "times": "4", "rev-vdW-DF2": [2.28, 2.28, -6.7, -2.6, 0.3], "r²SCAN+rVV10": [2.59, 2.59, -10.0, -5.3, -2.1], "optB88-vdW": [2.25, 2.25, -6.4, -2.3, 0.5], "RPBE": [1.87, 1.87, -2.3, 1.0, 3.3], "log10_prefactor": 17.5}, {"step": "I* → I(g)", "times": "2", "rev-vdW-DF2": [2.73, 2.73, -14.6, -9.6, -6.1], "r²SCAN+rVV10": [2.89, 2.89, -16.3, -11.0, -7.3], "optB88-vdW": [2.72, 2.72, -14.6, -9.6, -6.1], "RPBE": [2.31, 2.31, -10.2, -6.0, -3.1], "log10_prefactor": 14.3}]}]}, "competing_reactions": {"fastest_steps_of_each_reactant_and_ligand": {"Pt(CH3)2(cod)*": [{"step": "Pt(CH3)2(cod)* → Pt(CH3)(cod)* + CH3*, with no saddle by assumption", "values": "as above"}, {"step": "Pt(CH3)2(cod)* → Pt(CH3)(cod)* + CH3*", "note": "Its top is the highest of several saddles.", "rev-vdW-DF2": [-1.43, 0.39, 8.5, 9.2, 9.7], "r²SCAN+rVV10": [-1.63, 0.42, 8.1, 8.9, 9.5], "optB88-vdW": [-1.37, 0.44, 8.0, 8.8, 9.4], "RPBE": [-1.61, 0.42, 8.2, 8.9, 9.5], "bonds_at_the_saddle": "Pt–C 2.29 Å", "log10_prefactor": 12.7}, {"step": "Pt(CH3)2(cod)* → Pt(CH3)2* + cod*", "note": "Its top is the highest of several saddles.", "rev-vdW-DF2": [-0.9, 3.6, 5.5, 6.8], "r²SCAN+rVV10": [-1.0, 1.13, 2.4, 4.5, 6.0], "optB88-vdW": [-0.87, 1.02, 3.4, 5.4, 6.7], "RPBE": [-1.72, 7.3, 8.5, 9.4], "bonds_at_the_saddle": "Pt–C 2.30 Å", "log10_prefactor": 14.4}, {"step": "Pt(CH3)2(cod)* → Pt(CH3)2(cod)(g)", "rev-vdW-DF2": [2.03, 2.03, -2.5, 1.2, 3.7], "r²SCAN+rVV10": [2.5, 2.5, -7.5, -3.0, 0.2], "optB88-vdW": [2.13, 2.13, -3.6, 0.3, 2.9], "RPBE": [0.22, 0.22, 13.0, 13.1, 13.1], "log10_prefactor": 19.0}], "SiH2I2*": [{"step": "SiH2I2* → SiH2I2(g)", "rev-vdW-DF2": [0.58, 0.58, 11.2, 12.1, 12.7], "r²SCAN+rVV10": [0.65, 0.65, 10.5, 11.5, 12.2], "optB88-vdW": [10.3, 11.3, 12.0], "RPBE": [-0.29, 0.0, 13.0, 13.1, 13.1], "log10_prefactor": 17.2}, {"step": "SiH2I2* → SiH2I* + I*", "values": "as above"}, {"step": "SiH2I2* → SiHI2* + H*", "rev-vdW-DF2": [-1.37, 0.34, 9.9, 10.3, 10.7], "r²SCAN+rVV10": [-1.63, 0.34, 9.8, 10.3, 10.6], "optB88-vdW": [-1.33, 0.46, 8.6, 9.3, 9.8], "RPBE": [-1.51, 0.47, 8.4, 9.1, 9.6], "bonds_at_the_saddle": "Si–H 1.76 Å", "log10_prefactor": 13.3}], "CH3*": [{"step": "CH3* → CH2* + H*", "rev-vdW-DF2": [0.87, 1.88, -6.5, -3.2, -0.9], "r²SCAN+rVV10": [0.83, 2.0, -7.8, -4.3, -1.8], "optB88-vdW": [0.9, 1.95, -7.2, -3.8, -1.4], "RPBE": [1.0, 2.07, -8.6, -4.9, -2.3], "bonds_at_the_saddle": "C–H 1.79 Å", "log10_prefactor": 13.3}, {"step": "CH3* → CH3(g)", "values": "as above"}], "cod*": [{"step": "cod* → cyclo[CH2CH2CHCHCH2CHCHCH]* + H*", "rev-vdW-DF2": [-0.43, 1.09, 2.1, 3.9, 5.1], "r²SCAN+rVV10": [-0.61, 1.1, 2.0, 3.8, 5.1], "optB88-vdW": [-0.38, 1.22, 0.8, 2.8, 4.2], "RPBE": [0.26, 1.78, -5.1, -2.1, 0.0], "bonds_at_the_saddle": "C–H 1.44 Å", "log10_prefactor": 13.5}, {"step": "cod* → cod(g)", "rev-vdW-DF2": [1.95, 1.95, -1.8, 1.7, 4.1], "r²SCAN+rVV10": [2.31, 2.31, -5.6, -1.4, 1.4], "optB88-vdW": [1.98, 1.98, -2.1, 1.5, 3.9], "RPBE": [1.0, 1.0, 8.3, 10.0, 11.2], "log10_prefactor": 18.8}]}, "the_precursor_alone": {"about": "One dose and purge of the precursor on the clean face at 400 °C, in rev-vdW-DF2's simulation.", "gases_given_off_less_taken_up_per_nm2": {"H2(g)": 9.1, "CH3(g)": 4.0, "Pt(CH3)2(cod)(g)": -2.8, "C2H4(g)": 0.79, "CH4(g)": 0.012}, "left_on_each_nm2": {"CH2CCHCHCHCHCC*": 2.8}, "one_of_its_routes": "PtSi(s) + Pt(CH3)2(cod)(g) → Pt2Si(s) + CH2CCHCHCHCHCC* + 3 H2(g) + 2 CH3(g)", "steps": [{"step": "Pt(CH3)2(cod)(g) → Pt(CH3)2(cod)*", "values": "as above"}, {"step": "Pt(CH3)2(cod)* → Pt(CH3)(cod)* + CH3*, with no saddle by assumption", "values": "as above"}, {"step": "Pt(CH3)(cod)* → Pt(cod)* + CH3*", "values": "as above"}, {"step": "Pt(cod)* → Pt(cyclo[CH2CH2CHCHCH2CHCHCH])* + H*", "values": "as above"}, {"step": "Pt(cyclo[CH2CH2CHCHCH2CHCHCH])* → Pt* + cyclo[CH2CH2CHCHCH2CHCHCH]*", "values": "as above"}, {"step": "cyclo[CH2CH2CHCHCH2CHCHCH]* → cyclo[CH2CHCHCHCH2CHCHCH]* + H*", "values": "as above"}, {"step": "cyclo[CH2CHCHCHCH2CHCHCH]* → cyclo[CH2CHCHCHCHCHCHCH]* + H*", "values": "as above"}, {"step": "cyclo[CH2CHCHCHCHCHCHCH]* → cyclo[CCH2CHCHCHCHCHCH]* + H*", "values": "as above"}, {"step": "cyclo[CCH2CHCHCHCHCHCH]* → cyclo[CCH2CCHCHCHCHCH]* + H*", "values": "as above"}, {"step": "cyclo[CCH2CCHCHCHCHCH]* → cyclo[CCCH2CCHCHCHCH]* + H*", "values": "as above"}, {"step": "cyclo[CCCH2CCHCHCHCH]* → CH2CCHCHCHCHCC*", "values": "as above"}, {"step": "CH3* → CH3(g)", "times": "2", "values": "as above"}, {"step": "2 H* → H2*", "times": "3", "values": "as above"}, {"step": "H2* → H2(g)", "times": "3", "values": "as above"}, {"step": "Pt* → Pt(s)", "values": "as above"}, {"step": "2 PtSi(s) → Pt2Si(s) + Si*", "reaction_energy_eV": {"rev-vdW-DF2": 0.81, "r²SCAN+rVV10": 0.72, "optB88-vdW": 0.77, "RPBE": 0.7}}, {"step": "Pt(s) + Si* → PtSi(s)", "values": "as above"}]}, "by_thermodynamics": {"about": "Each reactant's most favourable overall reaction by itself or with the film, whatever its rate, among the calculated solids and this network's gases, by rev-vdW-DF2's free energy at 300 °C.", "Pt(CH3)2(cod)": {"reaction": "PtSi(s) + Pt(CH3)2(cod)(g) → Pt2Si(s) + 11/2 C(s) + 9/2 CH4(g)", "electronic energy, and free energy at 200, 300 and 400 °C with each gas at 1 bar, in eV": {"rev-vdW-DF2": [-5.23, -7.67, -8.12, -8.56], "r²SCAN+rVV10": [-5.54, -7.97, -8.42, -8.86], "optB88-vdW": [-5.32, -7.75, -8.21, -8.64], "RPBE": [-5.04, -7.47, -7.92, -8.36]}, "agreement": "The functionals agree on the sign at 300 °C, where they differ by up to 0.50 eV, or 6% of its mean size."}, "SiH2I2": {"reaction": "SiH2I2(g) → 1/2 Si(s) + 1/2 SiI4(g) + H2(g)", "electronic energy, and free energy at 200, 300 and 400 °C with each gas at 1 bar, in eV": {"rev-vdW-DF2": [-0.11, -0.29, -0.32, -0.35], "r²SCAN+rVV10": [-0.06, -0.24, -0.27, -0.3], "optB88-vdW": [-0.1, -0.27, -0.3, -0.34], "RPBE": [0.06, -0.11, -0.14, -0.17]}, "agreement": "The functionals agree on the sign at 300 °C, where they differ by up to 0.18 eV, or 70% of its mean size."}}, "decomposition_in_the_gas": {"method": "Single points in Gaussian bases in our DFT code, on PBE0-D3(BJ) structures, for the single steps that a search with the learned potential OrbMol-v2 found likeliest. Saddles have transition-state theory's rates, and bonds that break without one a ceiling, from rejoining at every collision. The rates are for 10 Pa of the vapour in 100 Pa of N2, and are forward ones alone, so less is lost where the products rejoin. Surfaces, chains and routes of several steps aren't counted, and can be far faster. Against 5 measured rates of silanes' and aluminium alkyls' eliminations at high pressure, the rates were off by a mean factor of 18.1 in ωB97M-V, 19.8 in PBE0-D3(BJ) and 86.0 in r²SCAN-D4. As free-energy barriers, in ωB97M-V, 8 differences between them of over 0.2 eV (0.68 on average) were 29% off, and 100% had the right sign. So ωB97M-V missed our pass mark (tenfold, with differences under 50% off and 85% right in sign). No transition metal's rate was checked, nor the slowing at low pressure. These rates aren't in the simulation.", "Pt(CH3)2(cod)": {"fastest_at_400_°C": "Pt(CH3)2(cod) → Pt(CH3)2 + cod", "doubts": ["The total lacks Pt(CH3)2(cod) → Pt(cod) + C2H6, which has no rate but may be faster.", "A cyclic diene can pass its hydrogens to the metal and on to another ligand, or lose them as H2, in several steps, which the total lacks."], "log10 of a ceiling on the calculated channels' forward rate per second at 200, 300 and 400 °C": {"ωB97M-V": [-5.3, -0.9, 2.2], "PBE0-D3(BJ)": [-5.6, -1.1, 2.0], "r²SCAN-D4": [-6.0, -1.4, 1.7], "ωB97M(2)": [-8.2, -3.2, 0.2], "CCSD(T)": [-5.4, -0.9, 2.2]}}, "SiH2I2": {"fastest_at_400_°C": "SiH2I2 → SiHI + HI", "log10 of the calculated channels' forward rate per second at 200, 300 and 400 °C": {"ωB97M-V": [-13.2, -8.7, -5.7], "PBE0-D3(BJ)": [-14.2, -9.5, -6.2], "r²SCAN-D4": [-14.1, -9.3, -6.1], "ωB97M(2)": [-13.8, -9.3, -6.1], "CCSD(T)": [-13.5, -9.0, -5.8]}}}}, "simulated_growth": {"about": "Simulated every 25 °C. Growth is the metal's atoms a nm² in the last cycle, and counts from 0.15. It's unlimited, as in chemical vapour deposition, if it's over 30 or if a dose of the precursor by itself still deposits over a quarter as much after 200 to 1,900 s of it, on the shared steps, which lack any traps or routes that this cycle's add. That deposit may then still be changing, by tenfold or more. What one reactant deposits otherwise is named at about that share, and etching is a net loss of the metal. Such rates assume an endless supply of gas. Self-limited growth needn't be saturated, since the cycle may clear the residues that stop a reactant by itself. A window is where growth is self-limited, the metal's share of the deposit is within 9 at.% of the film's, the precursor doesn't go on depositing with its residues, and no foreign solid is named. One is named only if it's favoured at the end of every dose (in unlimited growth, of the precursor's), among the elements and the incomplete set of compounds, nearly all binary, that were calculated. The face also has to hold over one atom a nm² of each of its foreign elements, even if only in whole ligands, so a solid may be favoured within a window too. Of several, the one that gains most for each of its atoms is named, though another may be more stable. Where the cycles swing, and no solid passes that test in all of them, one that passes it in over half of them is named. All four functionals put every checked deposition from a halide, a carbonyl or RuO4 too far uphill, by about half of its enthalpy's mean size, so a lack of growth, or etching, may be false even where they agree.", "doubt": "Any metal from the precursor by itself grows at this compound face's rates, though it would soon cover the face, so such growth may be false. The precursor's carbon has no sink in the model's main runs, so any that stays shuts the face, and limits the growth by assumption. A lack of deposition by the precursor alone, or a window's upper end, is therefore no sign that it's stable. In the other limit, if its carbon can also become graphite with no barrier, which may be too easy, the precursor alone first goes on depositing at 550 °C in rev-vdW-DF2. Only bare C atoms and chains become graphite, so any other fragments can jam the face, and delay that by over 100 K. Near or below the simulated amounts of Si*, DFT's layers rebuild the face or react, so their saturation is unsure, and a real face may go on reacting.", "rev-vdW-DF2": {"outcomes": {"50 to 200 °C": "no growth of PtSi", "225 to 550 °C": "no growth of PtSi, with solid C favoured", "575 to 650 °C": "self-limited growth, with solid C favoured"}, "°C": [100, 150, 200, 250, 300, 350, 400], "Pt in a cycle": [0, 0, 0, 0, 0, 0, 0], "Si in a cycle": [0, 0, 0, 0, 0, 0, 0], "Pt from the precursor alone, with no sink for its carbon": [0.0066, 0, 0, 0.012, 0, 0, 0], "Pt from the precursor alone, if its residues can form solids, and its carbon graphite, with no barrier": [0.0066, 0, 0, 0.012, 0, 0, 0], "still_changing_in_the_last_cycle": "100 and 250 °C", "where_the_layer_swings_from_cycle_to_cycle_so_that_the_last_ones'_mean_is_given": "575 °C", "C left in broken ligands by its first dose": [8.1, 10, 11, 11, 11, 17, 22], "at_400_°C_where_the_cycles_give_no_growth": {"left_on_each_nm2": {"Si*": 8.4, "CH2CCHCHCHCHCC*": 2.7, "I*": 0.9, "CH2CCHCH*": 0.13}, "most_limiting_step": "None was found within a few cycles, but making CH2CHCC* + H* → CH2CHCCH* ten times faster both ways helps later. Over the last 20 of 200 more cycles the mean growth is 5.6e-05 with that haste, and 4.5e-06 without. No other step was followed so long."}}, "r²SCAN+rVV10": {"outcomes": {"50 to 250 °C": "no growth of PtSi", "275 to 650 °C": "no growth of PtSi, with solid C favoured"}, "°C": [100, 150, 200, 250, 300, 350, 400], "Pt in a cycle": [0, 0, 0.0083, 0, 0, 0, 0], "Si in a cycle": [0, 0, 0.0082, 0, 0, 0, 0], "Pt from the precursor alone, with no sink for its carbon": [0, 0, 0.006, 0, 0, 0, 0], "Pt from the precursor alone, if its residues can form solids, and its carbon graphite, with no barrier": [0, 0, 0.006, 0, 0, 0, 0], "C left in broken ligands by its first dose": [0.85, 9.7, 11, 11, 17, 23, 23], "at_400_°C_where_the_cycles_give_no_growth": {"left_on_each_nm2": {"I*": 4.0, "Si*": 3.2, "CH2CCHCHCHCHCC*": 2.9, "H*": 0.71}, "most_limiting_step": "The face is still slowly filling with C, of which the doses remove less than they bring."}}, "optB88-vdW": {"outcomes": {"50 to 200 °C": "no growth of PtSi", "225 to 550 °C": "no growth of PtSi, with solid C favoured", "575 to 650 °C": "self-limited growth, with solid C favoured"}, "°C": [100, 150, 200, 250, 300, 350, 400], "Pt in a cycle": [0, 0, 0, 0, 0, 0, 0], "Si in a cycle": [0, 0, 0, 0, 0, 0, 0], "Pt from the precursor alone, with no sink for its carbon": [0.012, 0, 0, 0.014, 0, 0, 0], "Pt from the precursor alone, if its residues can form solids, and its carbon graphite, with no barrier": [0.012, 0, 0, 0.014, 0, 0, 0], "still_changing_in_the_last_cycle": "250 and 550 °C", "C left in broken ligands by its first dose": [8.6, 10, 11, 11, 12, 19, 23], "at_400_°C_where_the_cycles_give_no_growth": {"left_on_each_nm2": {"Si*": 8.3, "CH2CCHCHCHCHCC*": 2.9, "I*": 0.92, "H*": 0.1}, "most_limiting_step": "The face is still slowly filling with C, of which the doses remove less than they bring."}}, "RPBE": {"outcomes": {"50 to 200 °C": "no growth of PtSi", "225 to 550 °C": "no growth of PtSi, with solid C favoured", "575 °C": "self-limited growth, with solid C favoured", "600 to 650 °C": "unlimited growth, with solid C favoured"}, "°C": [100, 150, 200, 250, 300, 350, 400], "Pt in a cycle": [0, 0, 0, 0, 0.0059, 0, 0], "Si in a cycle": [0, 0, 0, 0.0056, 0.007, 0, 0], "Pt from the precursor alone, with no sink for its carbon": [0, 0, 0.0071, 0, 0.008, 0, 0], "Pt from the precursor alone, if its residues can form solids, and its carbon graphite, with no barrier": [0, 0, 0.0071, 0, 0.008, 0, 0], "still_changing_in_the_last_cycle": "300 and 350 °C", "C left in broken ligands by its first dose": [0, 0, 0.035, 0.86, 4.3, 4.2, 4.2], "at_400_°C_where_the_cycles_give_no_growth": {"left_on_each_nm2": {"CH2CCHCHCHCHCC*": 2.5, "I*": 1.1, "Si*": 0.93}, "most_limiting_step": "Pt(CH3)2(cod)* → Pt(CH3)2* + cod*, in the dose and purge of Pt(CH3)2(cod). Its barrier on the bare face is 0.67 eV. Made ten times faster both ways, it raises the growth a few cycles later from 4.1e-05 to 0.00039, the most of 26 tried that pile up no residue. Over the last 20 of 200 more cycles the mean growth is 0.00039 with that haste, and 3.9e-05 without."}}, "rev-vdW-DF2, if every adsorbate crowds every other": {"50 to 375 °C": "no growth of PtSi", "400 to 600 °C": "no growth of PtSi, with solid C favoured", "625 °C": "self-limited growth, off the film's composition, with solid C favoured", "650 °C": "self-limited growth, with solid C favoured"}, "rev-vdW-DF2, if a metal atom can join or leave the film with one halogen, as at a kink": {"50 to 200 °C": "no growth of PtSi", "225 to 550 °C": "no growth of PtSi, with solid C favoured", "575 to 650 °C": "self-limited growth, with solid C favoured"}}, "one_simulated_cycle": {"about": "The mean of the last 40 of the 100 cycles, which swing, of rev-vdW-DF2's simulation at 575 °C, on each nm². Only the largest amounts are given.", "doses": [{"dose": "Pt(CH3)2(cod)", "gases_given_off_less_taken_up": {"H2(g)": 1.9, "CH3(g)": 0.75, "Pt(CH3)2(cod)(g)": -0.59, "C2H4(g)": 0.21, "C2H2(g)": 0.079, "CH2CHCCH(g)": 0.011}, "left_after_its_purge": {"Si*": 9.7, "CHCHCC*": 2.8, "CCHCC*": 0.88, "CH2CCHCHCHCHCC*": 0.51}, "change_in_solids": {"PtSi(s)": 0.47, "Pt6Si5(s)": 0.021}}, {"dose": "SiH2I2", "gases_given_off_less_taken_up": {"SiH2I2(g)": -10, "SiI2(g)": 9.5, "H2(g)": 9.4, "C2H2(g)": 2.2, "I(g)": 0.92, "HI(g)": 0.19, "CH2CHCCH(g)": 0.044}, "left_after_its_purge": {"Si*": 10, "CHCHCC*": 2.5, "CCHCC*": 1.0}, "change_in_solids": {"PtSi(s)": 0.12}}]}, "simulated_window_up_to_400_°C": {"rev-vdW-DF2": "none", "r²SCAN+rVV10": "none", "optB88-vdW": "none", "RPBE": "none", "agreement": "No functional has one.", "rev-vdW-DF2, if every adsorbate crowds every other": "none", "rev-vdW-DF2, if the steps whose tops weren't found have no barrier": "none", "rev-vdW-DF2, if a metal atom can join or leave the film with one halogen, as at a kink": "none"}}